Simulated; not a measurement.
{"formula": "YBi5", "space_group": "Cmmm", "property": "plasma frequency and Fermi velocity", "method": {"name": "r²SCAN+rVV10", "program": "The DFT code and BoltzTraP2 26.3.1", "known_error": "In our tests on 28 metals, its plasma frequencies missed the measured ones by 13% in the median and were mostly too high, most of all in the magnets Fe and FeSn, at 1.7 and 2.6 times the measured."}, "notes": ["BoltzTraP2 interpolated the bands from 1331 irreducible k-points. The sums over the Fermi surface are at 300 K, without spin–orbit coupling. The plasma frequency is Drude's, unscreened. All electrons are taken to have one mean free path λ, which isn't calculated. Correlations that make electrons heavier are left out."], "values": {"plasma_frequency_eV": 6.08, "rms_fermi_velocity_1e5_m_per_s": 8.61, "resistivity_times_mean_free_path_1e-16_ohm_m2": 12.5, "lowest_plasma_frequency_eV": 4.15, "highest_plasma_frequency_eV": 7.17, "resistivity_times_mean_free_path_along_best_axis_1e-16_ohm_m2": 9.51, "resistivity_times_mean_free_path_along_worst_axis_1e-16_ohm_m2": 23.4}, "structure": {"cell": {"a": 4.517, "b": 16.802, "c": 4.815}, "sites": [["Y", "2a", 0, 0, 0], ["Bi", "2c", 0.5, 0, 0.5], ["Bi", "4i", 0, 0.3471, 0], ["Bi", "4j", 0, 0.1586, 0.5]], "relaxed_in": "r²SCAN+rVV10", "starting_structure": "a calculated one from the Alexandria database"}, "ground_state": {"method": "r²SCAN+rVV10", "program": "dft", "energy_above_hull_meV_per_atom": 146, "magnetic_order": "none"}, "notes_on_the_results": {"notes": ["The plasma frequency is 7.17 eV along c, 6.51 along a and 4.15 along b, with a root mean square of 6.08. On their own k-mesh, these sums have 0.58 states per eV and atom at the Fermi level.", "The resistivity times λ is 9.51 × 10⁻¹⁶ Ω m² along c, 11.0 along a and 23.4 along b, with a harmonic mean of 12.5."]}, "run_times": {"this_property": ["r²SCAN+rVV10 single point with band energies (6 atoms, 280 k-points, bands at 84 k-points): 15 s on 4 vCPUs (AMD EPYC).", "r²SCAN+rVV10 single point with band energies, 6 runs (6 atoms, 280 k-points): from 7 s (bands at 204 k-points) to 20 s (bands at 1,331 k-points) on 16 vCPUs (AMD EPYC), summing to 67 s.", "BoltzTraP2, band interpolation and Boltzmann transport, 4 runs (6 atoms, 6 bands): from 9 s (84 irreducible k-points) to 14 s (1,331 irreducible k-points) on 4 vCPUs (AMD EPYC), summing to 44 s.", "Together these used 22 vCPU-minutes."]}}